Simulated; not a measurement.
{"formula": "Mg2Ti3O8", "space_group": "P6_3mc", "property": "Seebeck coefficient against doping and temperature", "of": {"carriers": "electrons"}, "method": {"name": "Boltzmann equation at a constant relaxation time, on r²SCAN's bands with spin–orbit coupling", "program": "The DFT code and BoltzTraP2 26.3.1", "known_error": "In our only tests with gaps over 1 eV in r²SCAN, on three oxides and TiCoSb, whose gaps reach 2.2 eV, it fell short of all 14 measured coefficients, typically by a third. Our checks add no k-points between the lines that a note describes, so a value can occasionally be off by several times what they show, above all where many bands cross near an edge, as in a supercell."}, "notes": ["Each mass is that of one parabolic band with as many electrons and the same conductivity or Seebeck coefficient.", "While one sign of carrier conducts, the coefficient depends on how the relaxation time changes with energy, and not on its length. The second set of values has scattering in proportion to the density of states, which in doped crystals missed measurements by more, nearly always falling short, and sometimes had the wrong sign.", "Doping only moves the Fermi level in the static crystal's bands, which is crude at 10²¹ per cm³. Phonon drag and polarons are left out, and whether the crystal can be so doped or so heated isn't calculated.", "The remaining notes are on the crystal's structure and ground state.", "In a wide-gap oxide of Ti, V, Nb, Ta, Mo or W, the gap in r²SCAN is typically 0 to 15% below the measured edge of absorption, by our tests."], "caution": "Some of these results are doubtful; see the notes after them.", "values": {"net_doping_per_cm3": [1e+18, 1e+19, 1e+20, 1e+21], "seebeck_coefficient_microvolt_per_K": {"300 K": [-746, -548, -350, -156], "600 K": [-809, -611, -412, -215], "900 K": [-841, -643, -444, -246]}, "seebeck_coefficient_with_scattering_by_density_of_states_microvolt_per_K": {"300 K": [-722, -523, -327, -139], "600 K": [-787, -588, -390, -194], "900 K": [-824, -625, -427, -230]}, "seebeck_coefficient_by_axis_microvolt_per_K": {"a": {"300 K": [-746, -548, -350, -156], "600 K": [-809, -611, -413, -216], "900 K": [-841, -643, -444, -246]}, "c": {"300 K": [-653, -455, -257, -58], "600 K": [-720, -521, -323, -127], "900 K": [-783, -584, -387, -198]}}, "conductivity_over_relaxation_time_1e18_per_ohm_m_s": {"300 K": [0.0098, 0.098, 0.97, 9.4], "600 K": [0.0086, 0.086, 0.86, 8.3], "900 K": [0.0075, 0.075, 0.75, 7.3]}, "conductivity_over_relaxation_time_by_axis_1e18_per_ohm_m_s": {"a": {"300 K": [0.015, 0.15, 1.5, 14], "600 K": [0.013, 0.13, 1.3, 12], "900 K": [0.011, 0.11, 1.1, 11]}, "c": {"300 K": [0.00013, 0.0013, 0.012, 0.07], "600 K": [5.5e-05, 0.00055, 0.0054, 0.039], "900 K": [3.4e-05, 0.00034, 0.0033, 0.027]}}, "fermi_level_above_the_conduction_band_bottom_eV": {"300 K": [-0.16, -0.1, -0.04, 0.03], "600 K": [-0.38, -0.26, -0.14, -0.01], "900 K": [-0.61, -0.43, -0.25, -0.06]}, "conductivity_mass_in_electron_masses": {"300 K": [2.9, 2.9, 2.9, 3.0], "600 K": [3.3, 3.3, 3.3, 3.4], "900 K": [3.7, 3.7, 3.8, 3.9]}, "seebeck_mass_in_electron_masses": {"300 K": [7.1, 7.1, 7.0, 6.4], "600 K": [5.8, 5.8, 5.7, 5.5], "900 K": [4.9, 4.9, 4.9, 4.7]}, "highest_power_factor_over_relaxation_time_1e10_W_per_m_K2_s": {"300 K": 23, "600 K": 39, "900 K": 44}, "doping_at_that_power_factor_per_cm3": {"300 K": 9e+20, "600 K": 1e+21, "900 K": 1e+21}, "seebeck_coefficient_at_that_power_factor_microvolt_per_K": {"300 K": -168, "600 K": -215, "900 K": -246}, "gap_of_these_bands_eV": 3.17}, "structure": {"cell": {"a": 5.915, "c": 9.341}, "sites": [["Mg", "2b", "1/3", "2/3", 0], ["Mg", "2b", "1/3", "2/3", 0.3931], ["Ti", "6c", 0.1628, 0.8372, 0.6726], ["O", "2a", 0, 0, 0.0649], ["O", "2b", "1/3", "2/3", 0.7856], ["O", "6c", 0.1634, 0.8366, 0.2713], ["O", "6c", 0.4811, 0.5189, 0.5503]], "relaxed_in": "r²SCAN", "starting_structure": "a calculated one from the Materials Project"}, "ground_state": {"method": "r²SCAN", "program": "dft", "energy_above_hull_meV_per_atom": 48, "magnetic_order": "none"}, "notes_on_the_results": {"notes": ["The bands have a gap of 3.17 eV, against a gap of 3.17 eV without spin–orbit coupling.", "Within 0.3 eV of their bottom, the conduction bands have minima at Γ (one valley, shared by 2 bands) and at A (one valley, shared by 2 bands, 0.01 eV higher). Valleys with a barrier of under 15 meV between them count as one. Where two bands cross, the interpolation can make the crossing look like a valley.", "The sums count the calculated bands' states within 1.2 eV of the band edges, with BoltzTraP2's limit on the Fermi function's argument (fd._FD_XMAX) set to 60. For the second set, our script finds the mean squared velocity at each energy in bins of 0.005 meV, on up to eight randomly shifted k-meshes.", "BoltzTraP2 interpolated the bands from 189 k-points that symmetry leaves distinct, and misses further points near the edges by about 2 meV. The crystal's lattice planes lie up to 9.3 Å apart, so each k-point near a band edge was put on a line of 16 across the zone, at right angles to those planes. As a check, the sums were repeated with lines of half as many, and with a Fourier series that is smoother from one line to the next, each time with other random shifts. That changes the given tables of Seebeck coefficients and conductivities by 5% or less, with a coefficient's size taken as at least 86 μV/K and at most 500.", "The values without an axis are for grains of all orientations side by side. It can conduct under 5% as well along c as it does at best, so the coefficient there is of little use.", "The highest power factor is sought among the dopings of 10¹⁷ to 10²¹ per cm³ that give the coefficient the carriers' own sign, and leave the Fermi level within 0.5 eV of the gap. At 600 and 900 K it is still rising at one of those limits.", "The remaining notes are on the crystal's structure and ground state.", "Learned potentials relaxed some other structures of this formula and put them higher, and DFT didn't calculate them, so one may still be lower."]}, "run_times": {"this_property": ["r²SCAN+SOC single point with band energies, 2 runs (26 atoms, 48 k-points): 30 s (bands at 24 k-points) and 74 s (bands at 98 k-points) on 16 vCPUs (AMD EPYC).", "r²SCAN+SOC single point with band energies (26 atoms, 48 k-points, bands at 113 k-points): 3.7 min on 16 vCPUs (Intel Xeon).", "BoltzTraP2, band interpolation and Boltzmann transport, 3 runs (26 atoms, 60 bands): from 48 s (105 irreducible k-points) to 58 s (189 irreducible k-points) on 4 vCPUs (AMD EPYC), summing to 2.7 min.", "BoltzTraP2, band interpolation and search for valleys (26 atoms, 60 bands, 82 irreducible k-points): 3 s on 4 vCPUs (AMD EPYC).", "Together these used 98 vCPU-minutes."]}}